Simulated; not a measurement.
{"formula": "MnInF6", "space_group": "P-1", "property": "refractive index and optical absorption", "method": {"name": "r²SCAN+U by independent particles, moved to HSE06's gap, without excitons, local fields, phonons or spin–orbit coupling", "program": "dft", "known_error": "We have no test on magnets, and in our tests on 54 other crystals with direct gaps over 1.2 eV, it missed the refractive index measured below the gap by 3% on average."}, "notes": ["In a magnet one shift for all transitions is crude, and those within an ion's own shell, which colour many such crystals, are missing.", "Spin–orbit coupling, which is left out, may change the gap and this spectrum.", "The onsets share the error of HSE06's gap. In our tests on 44 magnetic insulators of 3d metals, HSE06 missed the measured gap, mostly an edge of absorption, by 0.7 eV on average, and was usually too wide.", "Coordinates of k are in the reciprocal axes of the conventional cell.", "The remaining notes are on the crystal's structure and ground state.", "In our tests on five chlorides and bromides, the gap in r²SCAN with a U was up to 1.5 eV too narrow. We have tested no fluoride, whose gap may be several eV too narrow.", "r²SCAN+U can choose the wrong magnetic order, or give one to a crystal that really has none."], "caution": "The crystal's structure or ground state is in some doubt; see the notes after the results.", "structure": {"cell": {"a": 5.09, "b": 5.116, "c": 5.484, "alpha": 89.82, "beta": 62.59, "gamma": 61.94}, "sites": [["Mn", "1a", 0, 0, 0], ["In", "1g", 0, 0.5, 0.5], ["F", "2i", 0.124, 0.1084, 0.2374], ["F", "2i", 0.1342, 0.2331, 0.7654], ["F", "2i", 0.5004, 0.3835, 0.251]], "relaxed_in": "r²SCAN+U (U = 1.7 eV on Mn)", "starting_structure": "a calculated one from the Alexandria database"}, "values": {"refractive_index_at_long_wavelengths": 1.54, "electronic_permittivity": 2.36, "refractive_index_at_589_nm": 1.56, "refractive_index_at_589_nm_by_polarisation": {"at 60° from b": 1.51, "at 36° from a": 1.57, "at 47° from b": 1.59}, "birefringence_at_long_wavelengths": 0.071, "birefringence_at_589_nm": 0.076, "abbe_number": 31, "onset_of_direct_absorption_at_1_per_μm_eV": 3.46, "onset_above_band_gap_eV": 0.26, "onset_of_direct_absorption_at_10_per_μm_eV": 5.91, "direct_absorption_at_589_nm_per_μm": 0, "efficiency_of_an_ideal_solar_cell_0.5_μm_thick_by_direct_absorption_percent": 1.2}, "ground_state": {"method": "r²SCAN+U", "program": "dft", "energy_above_hull_meV_per_atom": 20, "magnetic_order": "ferromagnetic", "kind_of_order_is_decided_in_this_method": false}, "notes_on_the_results": {"notes": ["Every transition is moved up by 1.72 eV, which makes the least direct gap 3.46 eV, as in HSE06. The band gap in HSE06 is 3.20 eV, and without phonons nothing is absorbed between the two.", "The transition across r²SCAN+U's least direct gap, at the zone-boundary point k = (0, 0.5, −0.5), is forbidden or nearly so: its Kane energy 2|p|²/m is under 0.01 eV. No transition at that point up to 3.0 eV higher has a mean Kane energy of 1 eV.", "The polarisations' onsets lie close together: their spread, from where one reaches 1 per μm to where all do, is 0.02 eV.", "Up to 10 eV, the mean ε₂, smoothed by 0.1 eV, has 5 peaks, of which the lowest in energy and the most prominent are 0.56 at 3.6 eV, 0.87 at 6.8 eV, 1.7 at 7.9 eV and 2.0 at 9.0 eV.", "Sunlight (AM1.5G) offers 1.1 mA/cm² above the band gap of 3.20 eV, of which a film 500 nm thick on a mirror, with no reflection at its front, absorbs 0.5 by direct transitions. With only the radiative loss of a perfect absorber with that gap, a film's efficiency would be 1.2%.", "The remaining notes are on the crystal's structure and ground state.", "The magnetic order is undecided, since the lowest states are too close to rank with confidence.", "The gap depends on the order: in r²SCAN+U and on the same k-points, another state, with opposed spins and no net moment, has a gap that is 0.25 eV wider."]}, "run_times": {"this_property": ["HSE06 single point with band energies (8 atoms, 4×4×4 k-mesh, bands at 2 k-points, spin-polarised): 17 s on 16 vCPUs (AMD EPYC).", "r²SCAN+U single point with independent-particle optics (8 atoms, 384 k-points, 192-point k-mesh for the optics, 67 bands, k·p interpolation between the k-points, spin-polarised): 29 s on 16 vCPUs (AMD EPYC).", "r²SCAN+U single point with independent-particle optics (8 atoms, 384 k-points, 1 k-point for the optics, 17 empty bands, spin-polarised): 27 s on 16 vCPUs (AMD EPYC).", "Together these used 19 vCPU-minutes."]}}